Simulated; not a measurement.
{"formula": "LaPdPtIn", "space_group": "R3m", "property": "optical response and colour of a metal", "method": {"name": "r²SCAN", "program": "dft", "known_error": "In our tests on 21 metals, its reflectance near 633 nm missed the measured one by 4 percentage points in the median, but by 19 to 28 in copper, TiN and AuAl₂, and in an earlier test by 38 in VN."}, "notes": ["The spectrum is that of independent particles, without local fields or spin–orbit coupling. The free electrons' damping isn't calculated, but taken as 0.1 eV. The transitions between bands are smeared by 0.1 eV, and their lifetimes, which would smooth peaks and dips, are left out.", "A reflectance is a flat surface's at normal incidence, and the colour is that of its mirror reflection in daylight. They and ε are means over polarisations. The film is free-standing and has that mean ε, and the sunlight is AM1.5G. The sphere is far smaller than the wavelength, and a value for a range is a mean over photon energy. The dip is the lowest clear local minimum from 390 to 750 nm, and its place is only rough.", "r²SCAN misplaces the f levels of La, so the transitions from or to them are unreliable.", "The lowest plasmon is taken as the first energy at which ε₁ rises through zero with an ε₂ under 2, or under 5 if that zero is sharp. The strongest peak of energy loss can lie far higher. Over 8 eV ε₁ often grazes zero, so the plasmon can be many eV wide, and another zero could have counted. Its energy hasn't been tested against measurement."], "structure": {"cell": {"a": 4.643, "c": 14.359}, "sites": [["La", "3a", 0, 0, 0], ["Pd", "3a", 0, 0, 0.2116], ["Pt", "3a", 0, 0, 0.7865], ["In", "3a", 0, 0, 0.4972]], "relaxed_in": "r²SCAN", "starting_structure": "a calculated one from the Alexandria database"}, "values": {"unscreened_plasma_energy_of_free_electrons_eV": 5.08, "least_unscreened_plasma_energy_over_polarisations_eV": 3.59, "polarisation_of_plasmon_and_onset": "across c", "lowest_plasmon_eV": 11.58, "interband_onset_eV": null, "reflectance_percent": {"450 nm": 40, "550 nm": 45, "633 nm": 49, "650 nm": 52}, "permittivity_at_633_nm": {"ε1": -1.3, "ε2": 8.6}, "dip_in_reflectance": {"wavelength_nm": 440, "reflectance_percent": 40}, "interband_ε2": {"0.5 eV": 73, "0.75 eV": 42, "1 eV": 25, "1.25 eV": 18, "1.5 eV": 12, "2 eV": 8.7, "3 eV": 12, "5 eV": 6.9}, "plasmonic_quality_−ε1/ε2_at_633_nm": 0.15, "colour_CIELAB": {"L*": 73, "a*": 0, "b*": 4, "C*": 4}, "sunlight_absorbed_by_an_opaque_piece_percent": 40, "daylight_through_a_10_nm_film_percent": 39, "width_of_hyperbolic_range_eV": 0.0, "absorption_of_a_small_sphere_in_water_um2_per_um3": {"400 to 700 nm": 21, "700 to 1350 nm": 6.3}, "mean_interband_ε2_from_800_to_2500_nm": 31}, "ground_state": {"method": "r²SCAN", "program": "dft", "energy_above_hull_meV_per_atom": 32, "magnetic_order": "none"}, "notes_on_the_results": {"notes": ["The free electrons' plasma energy is 5.08 eV (5.7 across c and 3.6 along c). The plasmon is given for light polarised across c, where the crystal conducts best. That polarisation's ε₁ first rises through zero at 2.77 eV, but with an ε₂ of 9.9 that is too damped to count as a plasmon. The lowest zero that is sharp, or has little loss, is the plasmon at 11.58 eV.", "Up to 8 eV, the mean ε₂ of the transitions between bands has a local peak of 13 at 3.1 eV. For light polarised across c, the ε₂ of the transitions between bands is already over 1 at 0.3 eV, the lowest energy that is looked at, so no onset is given. A clear window, in which it stays under 1 just above the plasmon, is looked for only where the plasmon lies under 5 eV.", "At 633 nm, by axis, ε is −4.5 + 7.6i across c and 5.0 + 11i along c. Depending on the polarisation, it reflects 54% across c and 38% along c, a contrast of 16 points.", "The absorption of a small sphere of it in water has no strong, clear peak between 0.5 and 5 eV, but rises to 64 μm² per μm³ by 5 eV. The sphere's plasmon needs ε₁ near −3.5 and a small ε₂.", "From 1.68 eV to 2.77 eV, ε₁ is negative for one polarisation and positive for another, and that is the widest of several such stretches. But to count as hyperbolic it has to be larger in size than ε₂ in both, and no such range is 0.05 eV wide. Within that stretch it comes nearest at 1.99 eV, where ε is −3.7 + 7.8i across c and 5.3 + 11i along c."]}, "run_times": {"this_property": ["r²SCAN single point with independent-particle optics (4 atoms, 675 k-points, 79 bands, k·p interpolation between the k-points): 98 s on 4 vCPUs (Intel Xeon)."]}}